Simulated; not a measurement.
{"formula": "BaSb2Te4", "space_group": "Fdd2", "property": "spin–orbit splittings at the band edges", "method": {"name": "r²SCAN with spin–orbit coupling", "program": "dft", "known_error": "In our tests on 11 semiconductors with no atom heavier than tellurium, r²SCAN's split-off energies were typically 5% under the measured ones (in Carrier and Wei, arXiv:cond-mat/0403409), while its gaps are usually too narrow, and its spin splittings have had only one test against measurement (Sakano et al., arXiv:1205.3005)."}, "notes": ["The bands, and so the gap, were made self-consistent with spin–orbit coupling, with no atom moved.", "Coordinates of k are in the reciprocal axes of the conventional cell.", "The remaining notes are on the crystal's structure and ground state.", "Without spin–orbit coupling, a narrow gap in r²SCAN+rVV10 of a compound of Sb, Te, Hg or Tl can be too wide as well as too narrow.", "With spin–orbit coupling a gap in r²SCAN+rVV10 is usually too narrow, so it needn't be nearer the real one than the gap without."], "values": {"r²SCAN_gap_without_the_coupling_eV": 1.11, "r²SCAN_gap_with_the_coupling_eV": 0.95, "valence_top_at": "near k = (0.02, 0.02, 0.44)", "conduction_bottom_at": "near k = (0.4, 0.26, 0)", "valence_spin_splitting_meV": 1, "conduction_spin_splitting_meV": 130}, "structure": {"cell": {"a": 15.112, "b": 13.908, "c": 9.704}, "sites": [["Ba", "8a", 0, 0, 0], ["Sb", "16b", 0.088, 0.1237, 0.5917], ["Te", "16b", 0.0489, 0.1354, 0.3038], ["Te", "16b", 0.0998, 0.426, 0.169]], "relaxed_in": "r²SCAN+rVV10", "starting_structure": "a calculated one from the Alexandria database"}, "ground_state": {"method": "r²SCAN+rVV10", "program": "dft", "energy_above_hull_meV_per_atom": 93, "magnetic_order": "none"}, "notes_on_the_results": {"notes": ["Without the coupling, neither edge is a threefold level that lies clear of the other bands, so no split-off energy is given.", "Spins at the valence edge: the band's two branches lie within 1 meV of each other. The edge is a valley away from the k-points at which time reversal makes them meet, so it has no linear coefficient. Of such points the band comes nearest to the edge at Γ, 58 meV lower, near which its branches part by 2αk, with α of 0.17 eV Å along [0 1 0], 0.13 along [1 0 0], and next to nothing at right angles to both.", "Spins at the conduction edge: the band's two branches lie 126 meV apart. The edge is a valley away from the k-points at which time reversal makes them meet, so it has no linear coefficient. Of such points the band comes nearest to the edge at the zone-boundary point k = (0.5, 0.5, 0.5), 237 meV higher, near which its branches part by 2αk, with α of 0.66 eV Å roughly along [2 1 −3], 0.12 roughly along [2 −3 1], and next to nothing at right angles to both."]}, "run_times": {"this_property": ["r²SCAN single point, 2 runs (14 atoms): 8 s (3×3×3 k-mesh) and 17 s (72 k-points) on 4 vCPUs (AMD EPYC).", "r²SCAN single point with band energies, 3 runs (14 atoms, 3×3×3 k-mesh): from 26 s (bands at 34 k-points) to 32 s (bands at 54 k-points) on 16 vCPUs (Intel Xeon), summing to 88 s.", "r²SCAN single point with band energies (14 atoms, 3×3×3 k-mesh, bands at 15 k-points): 16 s on 4 vCPUs (AMD EPYC).", "r²SCAN+SOC single point with band energies (14 atoms, 3×3×3 k-mesh, with a search for the band edges over many further k-points): 2.7 min on 16 vCPUs (Intel Xeon).", "Together these used 70 vCPU-minutes."]}}